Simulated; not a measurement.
{"formula": "SrS", "space_group": "Pm-3m", "property": "vacancy", "of": {"defect": "S vacancy", "charge": 0}, "method": {"name": "r²SCAN supercell, relaxed in a fixed cell", "program": "dft", "known_error": "In 25 pure metals the vacancy's energy was 0.3 eV from the measured one on average and up to 1.1 eV off, and five vacancies other than O's in compounds with a gap were 0.2 to 1.1 eV too low; no alloy or metallic compound was checked, and of magnetic compounds only two oxides, whose O vacancies were 0.3 and 0.9 eV too high."}, "notes": ["It is in a supercell of 64 atoms that repeats every 12.6 Å.", "In the compound the chemical potential of S is at most its element's, and wherever it is lower, the vacancy costs less by as much.", "This functional tends to spread electrons that may really be localised, with a distortion and a deep level, and no starting structure was made to localise one.", "Only the neutral defect was calculated, though in a crystal with a gap a charged one may cost less.", "The remaining notes are on the crystal's structure and ground state.", "A real form can lie above another if it is made at high pressure or temperature. DFT can also misrank two forms, as r²SCAN puts rutile above anatase, and hcp Co above bcc.", "The gap in r²SCAN is typically 20 to 30% too narrow, by our tests."], "caution": "Some of these results are doubtful; see the notes after them.", "structure": {"cell": {"a": 3.652}, "sites": [["Sr", "1a", 0, 0, 0], ["S", "1b", 0.5, 0.5, 0.5]], "relaxed_in": "r²SCAN", "starting_structure": "a calculated one from the Materials Project"}, "values": {"formation_energy_with_its_atom_put_in_its_element_eV": 4.79, "the_same_with_no_atom_moved_eV": 5.07, "element_as": "orthorhombic S₈ (space group Fddd)", "change_of_net_moment_muB": null}, "ground_state": {"method": "r²SCAN", "program": "dft", "energy_above_hull_meV_per_atom": 302, "magnetic_order": "none"}, "notes_on_the_results": {"notes": ["Relaxing moves the nearest atoms: 8 Sr by 0.08 Å outwards on average; 6 S by 0.15 Å inwards on average.", "The crystal's gap in r²SCAN is 2.21 eV, and the vacancy leaves 1.0 electrons in it, about 1.7 eV above the valence band, and 1.0 electrons in the conduction band or near it. Electrons or holes crowd the band of so small a cell, and an estimate of that, 0.19 eV, has been taken off the energy. Even so, the vacancy's energy can lie 0.5 eV from a lone one's.", "A learned potential (PET-OMat) gave DFT its first guess. It also pushed the atoms around this vacancy to look for other minima, and the lowest that it reached in that way led DFT to a higher form. Also relaxed: the same site from a pushed guess, 0.25 eV higher (its largest move is S's 0.09 Å and its highest filled level lies about 2.1 eV above the valence band).", "The net moment changed by 0.97 μB, which can't be trusted, since so small a cell shares the vacancy's electrons or holes between the two spins.", "The remaining notes are on the crystal's structure and ground state.", "The crystal lies 302 meV per atom above another structure of this formula, a measured one (COD 7101265) in space group Fm-3m."]}, "run_times": {"this_property": ["The learned potential PET-OMat, relaxations of a supercell with a vacancy (63 atoms, 1 defect position): 20 s on 16 vCPUs (Intel Xeon).", "r²SCAN relaxation in a fixed cell, 4 runs (2×2×2 k-mesh): from 70 s (64 atoms, 4 steps) to 5.9 min (63 atoms, 15 steps) on 16 vCPUs, summing to 13 min.", "r²SCAN single point, 7 runs (63 atoms): from 59 s to 90 s (both of those: 2×2×2 k-mesh, spin-polarised) on 16 vCPUs, summing to 8.7 min.", "r²SCAN single point, 2 runs (2 atoms): 2 s (256 k-points) and 2 s (864 k-points) on 4 vCPUs (Intel Xeon).", "Together these used 5.8 vCPU-hours.", "Its runs, timed or not, include those on the perfect crystal, but not any shared ones behind its element's energy."]}}